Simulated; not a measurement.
{"formula": "Ag2ZnCoF6", "space_group": "P2_1/c", "property": "band gap", "method": {"name": "HSE06, without phonons or spin–orbit coupling", "program": "dft", "known_error": "In our tests on 44 magnetic insulators of 3d metals, HSE06 missed the measured gap, mostly an edge of absorption, by 0.7 eV on average, and was usually too wide."}, "notes": ["Whether the gap is direct is judged in the zone of the magnetic cell, which is twice as large as the crystal's primitive cell and folds its bands.", "Excitations within a partly filled d shell can absorb light far below this gap.", "The remaining notes are on the crystal's structure and ground state.", "r²SCAN+U can choose the wrong magnetic order, or give one to a crystal that really has none."], "structure": {"cell": {"a": 5.626, "b": 5.623, "c": 9.706, "beta": 125.62}, "sites": [["Ag", "4e", 0.2583, 0.0326, 0.7501], ["Zn", "2a", 0, 0, 0], ["Co", "2d", 0.5, 0, 0.5], ["F", "4e", 0.1641, 0.0183, 0.2489], ["F", "4e", 0.2608, 0.7172, 0.0458], ["F", "4e", 0.3241, 0.217, 0.0427]], "relaxed_in": "r²SCAN+U (U = 2.3 eV on Co)", "starting_structure": "a calculated one from the Alexandria database"}, "values": {"band_gap_eV": 2.99, "gap_type": "direct", "least_direct_gap_eV": 2.99, "sizes_of_the_largest_moments_within_atomic_spheres_μB": {"Co": 2.66}}, "ground_state": {"method": "r²SCAN+U", "program": "dft", "energy_above_hull_meV_per_atom": 0, "band_gap_eV": 2.05, "magnetic_order": "antiferromagnetic"}, "run_times": {"this_property": ["HSE06 single point (40 atoms, 16 k-points, spin-polarised): 2.1 min on 32 vCPUs (AMD EPYC)."]}}